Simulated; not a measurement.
{"formula": "Sr2ZrTiO6", "space_group": "Fm-3m", "property": "refractive index and optical absorption", "method": {"name": "r²SCAN by independent particles, moved to HSE06's gap, without excitons, local fields, phonons or spin–orbit coupling", "program": "dft", "known_error": "In our tests on 54 crystals with direct gaps over 1.2 eV, it missed the refractive index measured below the gap by 3% on average, while Abbe numbers were about a quarter too high, and absorption near the edge was often only half the measured."}, "notes": ["The onsets share the error of HSE06's gap. In our tests on 25 oxides of early transition metals to which it gave 2 to 4 eV, HSE06 missed the measured gap, mostly an edge of absorption, by 0.4 eV on average, and was usually too wide.", "The remaining notes are on the crystal's structure and ground state.", "The gap in r²SCAN is typically 20 to 30% too narrow, by our tests."], "structure": {"cell": {"a": 8.049}, "sites": [["Sr", "8c", 0.25, 0.25, 0.25], ["Zr", "4a", 0, 0, 0], ["Ti", "4b", 0.5, 0.5, 0.5], ["O", "24e", 0.2574, 0, 0]], "relaxed_in": "r²SCAN", "starting_structure": "a calculated one from the Materials Project"}, "values": {"refractive_index_at_long_wavelengths": 2.08, "electronic_permittivity": 4.34, "refractive_index_at_589_nm": 2.14, "abbe_number": 27, "onset_of_direct_absorption_at_1_per_μm_eV": 4.38, "onset_above_band_gap_eV": 0.39, "onset_of_direct_absorption_at_10_per_μm_eV": 4.68, "direct_absorption_at_589_nm_per_μm": 0, "efficiency_of_an_ideal_solar_cell_0.5_μm_thick_by_direct_absorption_percent": 0.0}, "ground_state": {"method": "r²SCAN", "program": "dft", "energy_above_hull_meV_per_atom": 27, "magnetic_order": "none"}, "notes_on_the_results": {"notes": ["Every transition is moved up by 1.08 eV, which makes the least direct gap 3.99 eV, as in HSE06. That is also its band gap.", "The transition across r²SCAN's least direct gap, at Γ, is forbidden or nearly so: its Kane energy 2|p|²/m is under 0.01 eV. The first transition at that point whose mean Kane energy is 1 eV or more lies 0.38 eV higher.", "Direct absorption that is under 1 per μm, but can still matter in a thick piece, begins at the least direct gap of 3.99 eV.", "Up to 11 eV, the mean ε₂, smoothed by 0.1 eV, has peaks of 5.7 at 5.8 eV, 6.4 at 7.5 eV and 5.5 at 9.7 eV.", "The remaining notes are on the crystal's structure and ground state.", "Another structure of this formula, one from the Materials Project in space group I4/m, lies 13 meV per atom below the crystal."]}, "run_times": {"this_property": ["HSE06 single point (10 atoms, 4×4×4 k-mesh): 8 s on 16 vCPUs (AMD EPYC).", "r²SCAN single point with independent-particle optics (10 atoms, 5×5×5 k-mesh, 90 bands, k·p interpolation between the k-points): 25 s on 4 vCPUs (AMD EPYC).", "r²SCAN single point with independent-particle optics (10 atoms, 5×5×5 k-mesh, 1 k-point for the optics, 36 empty bands): 6 s on 4 vCPUs (AMD EPYC).", "Together these used 4.2 vCPU-minutes."]}}